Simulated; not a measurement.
{"material": "amorphous Zr₇₆Al₁₈Si₆ oxide", "family": "amorphous high-κ oxides", "design": {"base": "Zr", "second": "Si", "second_percent": 6, "third": "Al", "third_percent": 18, "fourth": null, "fourth_percent": 0, "nitrogen": 0}, "nominal_atomic_percent": {"Al": 6.19, "O": 65.64, "Si": 2.06, "Zr": 26.12}, "method": "The learned potential PET-MAD-S 1.6 cooled 6 melts of about 99 atoms (starting temperature 3600 to 3900 K) at 80 to 87 K/ps, with its pressure corrected to DFT's, to 45% of their starting temperature, and then to 300 K in a few ps. r²SCAN+rVV10 then relaxed each glass's atoms and volume at 0 K. Springs kept the hot anions from pairing. So fast a quench leaves more disorder than a real glass has, and the composition may really crystallise or unmix. VASP then calculated the cells in r²SCAN+rVV10 at one k-point, without spin. A cell counts as relaxed if no force is over 0.15 eV/Å. A learned potential proposes how the ions follow a strain or a field, and directions in which it slides are pinned. That can leave one cell's modulus a fifth too high. The moduli are Voigt's averages, an upper bound. Neighbours are counted within 1.32 times the cation's usual distance to its three nearest anions, and their means are over the cations. The mean bond length averages each kind of bond's median. The formation energy is from the elements' crystals and molecules, whose runs had their own cutoff and k-meshes, with no correction. The electrons' responses are plain r²SCAN's. The spectrum is of independent electrons on a finer mesh, with the empty bands raised by HSE06's shift. Tauc's line is fitted where α is 30,000 to 200,000 per cm, and no gap is given where it ends well below the cells' lowest transitions. The index is at 633 nm, from ε∞ in a finite field, with that spectrum's dispersion.", "check_against_measurements": {"summary": "Against measurements on dense films and bulk glasses of oxides and oxynitrides, this method's mean error, and its root-mean-square error in a change, were: density 1% low and 5% (45 cases); Young's modulus 18% low and 21% (29 cases); index 1% high and 3% (34 cases); dielectric constant κ 3% low and 37% (76 cases); Tauc gap 13% low and 23% (31 cases, and 1 with no value). Over amorphous materials of all sorts, they were 1% high and 2% for 50 bond lengths, and 1% high and 13% for 53 coordination numbers. No formation energy or thermal conductivity was compared.", "properties": {"density": {"bar": "met", "least_change_taken_as_resolved": "12%"}, "Young's modulus": {"bar": "missed, with an error in a change of 21% (23% among films), against a bar of 11% and 64% for predicting no change", "least_change_taken_as_resolved": "26%"}, "refractive index": {"bar": "missed, with an error in a change of 4.1% among films, against a bar of 3.5% and 19% for predicting no change", "least_change_taken_as_resolved": "7%"}, "dielectric constant κ": {"bar": "missed, with an error in a change of 37% (45% among films), against a bar of 15% and 90% for predicting no change", "least_change_taken_as_resolved": "57%"}, "Tauc gap": {"bar": "missed, with an error in a change of 23%, against a bar of 9% and 39% for predicting no change", "least_change_taken_as_resolved": "26%"}, "mean bond length": {"bar": "missed, with an error in a change of 2.7% among films, against a bar of 2% and 22% for predicting no change", "least_change_taken_as_resolved": "4%"}, "mean coordination number": {"bar": "missed, with an error in a change of 13% (15% among films), against a bar of 10% and 69% for predicting no change", "least_change_taken_as_resolved": "17%"}}}, "known_limit": "In the comparison with measurements, five of nine films with much La or Zr had a calculated κ of 1.6 to 1.8 times the measured one, though two of LaLuO₃ had a third too little. So a rise in κ that comes from adding either may not be real.", "density_g_per_cm3": {"mean": 5.019, "standard_error": 0.034, "cells": 6}, "youngs_modulus_gpa": {"mean": 137.789, "standard_error": 6.152, "cells": 4}, "refractive_index": {"mean": 2.085, "standard_error": 0.004, "cells": 4}, "static_dielectric_constant": {"mean": 20.879, "standard_error": 0.313, "cells": 4}, "tauc_gap_ev": {"mean": 5.18, "standard_error": 0.022, "cells": 4}, "mean_coordination": {"mean": 5.985, "standard_error": 0.074, "cells": 6}, "mean_bond_length_angstrom": {"mean": 2.067, "standard_error": 0.004, "cells": 6}, "formation_energy_ev_per_atom": {"mean": -3.542, "standard_error": 0.005, "cells": 6}, "reuss_lower_bound_on_youngs_modulus_gpa": 127.976, "neighbours": {"Al": {"O": {"number": 4.722, "median_distance_angstrom": 1.809}}, "O": {"Al": {"number": 0.436, "median_distance_angstrom": 1.809}, "Si": {"number": 0.123, "median_distance_angstrom": 1.63}, "Zr": {"number": 2.572, "median_distance_angstrom": 2.131}}, "Si": {"O": {"number": 4.0, "median_distance_angstrom": 1.63}}, "Zr": {"O": {"number": 6.429, "median_distance_angstrom": 2.131}}}, "spectrum": {"note": "Near and below the gap it includes the defect states that so fast a quench leaves.", "photon_energy_ev": [4.2, 4.7, 5.2, 5.7, 6.2, 6.7, 7.2, 7.7, 8.2], "epsilon_2": [0.0, 0.0, 0.028, 0.438, 1.516, 3.198, 4.54, 5.041, 5.135]}, "notes_on_the_results": {"remarks": ["Cell 2 gave no elastic constants. They came out unstable, which this method's noise can cause.", "Cell 3 gave no elastic constants. They came out unstable, which this method's noise can cause.", "HSE06's highest filled and lowest empty levels at Γ, which may be a defect's, lie 5.17, 5.05, 4.99, 5.14 eV apart in the cells. It puts the six levels on each side of the gap 1.15 eV further apart, on average, than r²SCAN does.", "Tauc's line is fitted to the cells' mean r²SCAN spectrum of independent electrons, raised by that much, where α is 30,000 to 200,000 cm⁻¹. α first reaches 10,000 cm⁻¹ at 5.35 eV and 100,000 cm⁻¹ at 5.95 eV.", "The cells' own indices are 2.079, 2.084, 2.095, 2.082, and those cells' mean density is 4.995 g/cm³."]}, "run_times": ["melt and quench on the learned potential PET-MAD-S 1.6 (with VASP's single points, to correct its pressure), 6 runs (99 atoms): 3,775 to 8,749 s each on 4 vCPUs (AMD EPYC, Intel Xeon).", "r²SCAN+rVV10 relaxation in VASP, 6 runs (99 atoms): 194 to 811 s each on 16 vCPUs (AMD EPYC, Intel Xeon).", "r²SCAN response to a field in VASP, 4 runs (99 atoms): 1,444 to 2,459 s each on 16 vCPUs (AMD EPYC, Intel Xeon).", "r²SCAN+rVV10 force constants in VASP, 4 runs (99 atoms): 615 to 932 s each on 16 vCPUs (AMD EPYC, Intel Xeon).", "r²SCAN+rVV10 elastic constants in VASP, 4 runs (99 atoms): 598 to 1,149 s each on 16 vCPUs (AMD EPYC, Intel Xeon).", "HSE06 levels in VASP, 4 runs (99 atoms): 165 to 228 s each on 16 vCPUs (AMD EPYC, Intel Xeon).", "r²SCAN optical spectrum in VASP, 4 runs (99 atoms): 600 to 857 s each on 16 vCPUs (AMD EPYC, Intel Xeon).", "r²SCAN+rVV10 elastic constants in VASP, with no result, 2 runs: 830 to 972 s each on 16 vCPUs (AMD EPYC)."]}